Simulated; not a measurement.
{"formula": "C15H18Cl2O3", "space_group": "P-1", "property": "effective masses", "method": {"name": "r²SCAN+rVV10 without spin–orbit coupling or phonons, as the bare bands' conductivity masses, averaged over each edge's carriers at 300 K", "program": "The DFT code and BoltzTraP2 26.3.1"}, "notes": ["A carrier's mass is the harmonic mean over directions.", "The distance to the next band is the least at one k-point, among the states within 0.1 eV of the edge.", "A density-of-states mass gives the effective density of states at 300 K, and can lie under the conductivity mass where a band isn't parabolic.", "Values are capped at 50 mₑ. A heavier mass is only rough, and the interpolation's noise can make it far too light.", "Coordinates of k are in the reciprocal axes of the conventional cell.", "The remaining notes are on the crystal's structure and ground state.", "In a crystal of molecules, the gap in r²SCAN+rVV10 was typically 35 to 45% narrower than by G₀W₀ in our tests."], "structure": {"cell": {"a": 7.178, "b": 8.347, "c": 12.498, "alpha": 74.62, "beta": 87.25, "gamma": 86.22}, "sites": [["C", "2i", -0.0063, 0.1712, 0.2195], ["C", "2i", 0.0415, 0.7232, 0.9875], ["C", "2i", 0.0498, 0.5764, 0.3486], ["C", "2i", 0.0842, 0.1976, 0.5686], ["C", "2i", 0.0905, 0.2388, 0.1073], ["C", "2i", 0.1046, 0.2983, 0.6399], ["C", "2i", 0.221, 0.0777, 0.5563], ["C", "2i", 0.2304, 0.1677, 0.9472], ["C", "2i", 0.2386, 0.12, 0.0733], ["C", "2i", 0.2701, 0.2781, 0.6989], ["C", "2i", 0.3067, 0.3929, 0.7705], ["C", "2i", 0.3616, 0.3045, 0.8909], ["C", "2i", 0.3822, 0.0553, 0.6168], ["C", "2i", 0.4067, 0.1562, 0.6867], ["C", "2i", 0.4603, 0.5053, 0.7121], ["H", "2i", 0.0009, 0.4509, 0.3646], ["H", "2i", 0.0423, 0.7851, 0.4783], ["H", "2i", 0.0597, 0.9504, 0.7746], ["H", "2i", 0.124, 0.7465, 0.7666], ["H", "2i", 0.1125, 0.6079, 0.2645], ["H", "2i", 0.0921, 0.1567, 0.2859], ["H", "2i", 0.1581, 0.5718, 0.4079], ["H", "2i", 0.1492, 0.3581, 0.1044], ["H", "2i", 0.1813, 0.4715, 0.7768], ["H", "2i", 0.2011, 0.0013, 0.5003], ["H", "2i", 0.2005, -0.0084, 0.1078], ["H", "2i", 0.2548, 0.0627, 0.9107], ["H", "2i", 0.3522, 0.3996, 0.9372], ["H", "2i", 0.379, 0.1292, 0.0999], ["H", "2i", 0.3731, 0.7144, 0.0696], ["H", "2i", 0.4148, 0.5668, 0.3033], ["H", "2i", 0.4666, 0.8594, 0.2669], ["H", "2i", 0.4884, 0.9602, 0.6093], ["O", "2i", 0.0368, 0.2304, 0.9248], ["O", "2i", 0.1985, 0.6587, 0.9907], ["O", "2i", 0.4563, 0.7723, 0.1044], ["Cl", "2i", 0.3906, 0.6327, 0.5796], ["Cl", "2i", 0.4677, 0.3616, 0.2078]], "relaxed_in": "r²SCAN+rVV10", "starting_structure": "a measured one from the Crystallography Open Database"}, "values": {"electron_mass_mₑ": 4.0, "electron_masses_by_direction_mₑ": {"at 32° from a": 2.3, "at 14° from the normal to the ac plane": 4.5, "at 2° from [10−1]": 11}, "electron_density_of_states_mass_mₑ": 4.6, "effective_density_of_conduction_states_at_300_K_per_cm3": 2.5e+20, "conduction_bottom_at": "zone-boundary point k = (0.5, 0.5, 0.5)", "distance_to_the_next_conduction_band_eV": 0.02, "hole_mass_mₑ": 13, "hole_masses_by_direction_mₑ": {"at 6° from [1−10]": 4.8, "at 15° from [110]": "over 50", "at 3° from the normal to the ab plane": "over 50"}, "hole_density_of_states_mass_mₑ": 10, "effective_density_of_valence_states_at_300_K_per_cm3": 8.1e+20, "valence_top_at": "zone-boundary point k = (0, 0.5, 0)", "distance_to_the_next_valence_band_eV": 0.0}, "ground_state": {"method": "r²SCAN+rVV10", "program": "dft", "energy_above_hull_meV_per_atom": 169, "magnetic_order": "none"}, "notes_on_the_results": {"notes": ["Holes, whose edge lies at the zone-boundary point k = (0, 0.5, 0): 4.75 mₑ at 6° from [1−10], 53 at 15° from [110] and 180 at 3° from the normal to the ab plane, with a harmonic mean of 12.8. Their density-of-states mass, with all bands and valleys, is 10.1 mₑ. At the edge's own wavevector, the next band lies 0.15 eV lower. Among the states within 0.1 eV of the edge, that vertical distance falls to zero.", "The remaining notes are on the crystal's structure and ground state.", "Its volume ends 8% smaller than in the measured structure from which it began. The calculation leaves out thermal and zero-point expansion."], "on_the_method": {"known_error": "We have no test on crystals of molecules or on bands as narrow as its electrons' and holes', whose masses depend strongly on the functional, and whose real carriers often hop as small polarons."}}, "run_times": {"this_property": ["r²SCAN+rVV10 single point with band energies, 6 runs (76 atoms, 18 k-points): from 10 s (bands at 1 k-point) to 1.8 min (bands at 320 k-points) on 16 vCPUs, summing to 4.8 min.", "BoltzTraP2, band interpolation and Boltzmann transport (76 atoms, 9 bands, 562 irreducible k-points): 5 s on 4 vCPUs (Intel Xeon).", "Together these used 77 vCPU-minutes."]}}